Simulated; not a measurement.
{"formula": "La3ONS2", "space_group": "C2/m", "property": "electronic permittivity and Born charges", "method": {"name": "HSE06 perturbation theory, with the ions held, on the structure from r²SCAN", "program": "dft", "known_error": "In our tests of HSE06 on 19 crystals without moments, the electronic permittivity was typically 2% from the measured one, and at worst 35% too low."}, "notes": ["The indices and the reflectance, at normal incidence, hold well below the gap and above the vibrations, and the polarisability is by Clausius and Mossotti's relation. A single permittivity is a mean over directions, and the single index and the reflectance follow from the mean electronic permittivity. The principal indices are listed lowest first, and the birefringence is their spread.", "Tensors have x along a and y in the plane of a and b, and a Born tensor is that of the atom at its site's listed position, with a row for each direction of the field. An element's sites are numbered in the structure's order.", "The structure's stability wasn't tested in HSE06.", "The remaining notes are on the crystal's structure and ground state.", "The gap in r²SCAN is typically 20 to 30% too narrow, by our tests."], "caution": "Some of these results are doubtful; see the notes after them.", "values": {"electronic_permittivity": 5.28, "refractive_index": 2.3, "principal_refractive_indices": [2.273, 2.306, 2.315], "birefringence": 0.042, "reflectance_below_the_gap": 0.155, "electronic_polarisability_Å3_per_formula_unit": 22.7, "electronic_permittivity_tensor": [[5.29, 0, 0.05], [0, 5.36, 0], [0.05, 0, 5.19]], "born_charges_e": [{"site": "La1", "mean": 4.09, "tensor": [[4.87, 0, 0.75], [0, 4.25, 0], [0.61, 0, 3.15]]}, {"site": "La2", "mean": 3.76, "tensor": [[3.52, 0, -0.55], [0, 3.69, 0], [-0.52, 0, 4.09]]}, {"site": "La3", "mean": 3.87, "tensor": [[3.68, 0, -0.09], [0, 3.99, 0], [-0.03, 0, 3.94]]}, {"site": "O", "mean": -2.9, "tensor": [[-2.95, 0, 0.16], [0, -3.07, 0], [0.22, 0, -2.68]]}, {"site": "N", "mean": -3.7, "tensor": [[-4.43, 0, 0.33], [0, -3.43, 0], [0.42, 0, -3.25]]}, {"site": "S1", "mean": -2.49, "tensor": [[-2.6, 0, -0.25], [0, -2.49, 0], [-0.4, 0, -2.37]]}, {"site": "S2", "mean": -2.64, "tensor": [[-2.09, 0, -0.35], [0, -2.94, 0], [-0.31, 0, -2.88]]}]}, "structure": {"cell": {"a": 15.88, "b": 4.091, "c": 10.07, "beta": 97.78}, "sites": [["La", "4i", 0.0447, 0, 0.2696], ["La", "4i", 0.2014, 0, 0.6706], ["La", "4i", 0.3854, 0, 0.0481], ["O", "4i", 0.4663, 0, 0.8565], ["N", "4i", 0.1013, 0, 0.8105], ["S", "4i", 0.2108, 0, 0.1552], ["S", "4i", 0.369, 0, 0.5235]], "relaxed_in": "r²SCAN", "starting_structure": "a calculated one, made by putting other elements into a structure from the Materials Project or the Crystallography Open Database and relaxing it with the learned potential PET-OMat"}, "ground_state": {"method": "r²SCAN", "program": "dft", "energy_above_hull_meV_per_atom": 4, "magnetic_order": "none"}, "notes_on_the_results": {"notes": ["Those differ slightly, which adds to the error of any difference between the runs, and can by itself fail a check.", "The field's k-mesh was a little too coarse. So HSE06's response is corrected by two thirds of the change that r²SCAN shows from that mesh to a converged one, since HSE06's electronic permittivity changed by about that share in our tests. Uncorrected, the mean electronic permittivity is 5.20."]}, "run_times": {"this_property": ["HSE06 single point (14 atoms, 15 k-points): 11 s on 16 vCPUs (AMD EPYC).", "HSE06 DFPT permittivity and Born charges with their ground state (14 atoms, 15 k-points): 12 min on 16 vCPUs (AMD EPYC).", "r²SCAN DFPT permittivity and Born charges with their ground state (14 atoms, 15 k-points): 43 s on 16 vCPUs (AMD EPYC).", "r²SCAN DFPT permittivity and Born charges with their ground state (14 atoms, 60 k-points, further k-points of its own for the field's response): 32 s on 16 vCPUs (AMD EPYC).", "Together these used 3.6 vCPU-hours."]}}